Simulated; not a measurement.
{"formula": "LiCrAl6", "space_group": "P4/mmm", "property": "orbital make-up of the electronic states", "method": {"name": "r²SCAN, with Löwdin's projections of the states", "program": "our DFT code", "known_error": "In our tests on 61 crystals, our DFT code and VASP agreed within 0.05 eV on a centre and 1 point on a share nine times in ten, but another choice of orbitals often changes a share by 10 to 60% of itself, and typically moves a centre by 0.1 eV, or by 0.3 for an early metal's d and 0.7 for a metal's p."}, "notes": ["Our DFT code projects the states on free atoms' orbitals, made orthogonal by Löwdin's method, and our own script averages over energy, so counts and shares are approximate.", "A shell's centre is the mean energy of the middle 80% of its filled states, over all its element's atoms, and its marks are the means around their 10% and 90% points. Its count includes its share of the bonds, so a formally empty shell has one too.", "Energies are from the Fermi level, and states are counted down to −17 eV. A shell may have gaps between its marks, so its centre is a mean and needn't be a level. Weight in a distant band can pull a mark far out, and the centre too.", "Densities of states are of both spins, and are converged to about 5%, except beside narrow peaks and in dips. Those at the Fermi level are averaged over about 0.1 eV, so beside a steep edge they take in its tail.", "The rest of the states lies in shells that aren't named, such as most elements' outer s, or in no orbital, as between the atoms. Most metals' empty p shells aren't projected on, so their neighbours' counts and shares take in part of that weight.", "The remaining notes are on the crystal's structure and ground state.", "r²SCAN puts the magnetic metals Cr, Fe and Co too low in energy beside many of their compounds, so one that has been made can seem unstable, most of all where that element is among its competing phases.", "A non-collinear magnetic order, of which none was calculated, may be lower.", "r²SCAN can give a metal moments that are too large, or that the real one lacks, and can choose the wrong order."], "structure": {"cell": {"a": 5.598, "c": 3.888}, "sites": [["Li", "1a", 0, 0, 0], ["Cr", "1c", 0.5, 0.5, 0], ["Al", "2f", 0, 0.5, 0], ["Al", "4k", 0.2521, 0.2521, 0.5]], "relaxed_in": "r²SCAN", "starting_structure": "a calculated one from the Alexandria database"}, "values": {"filled_shells": {"Cr 3d": {"electrons_per_atom": 5.3, "centre_eV": -2.12, "lower_mark_eV": -4.4, "upper_mark_eV": -0.8}, "Al 3p": {"electrons_per_atom": 2.3, "centre_eV": -4.07, "lower_mark_eV": -8.3, "upper_mark_eV": -1.0}}, "states_at_the_fermi_level_per_eV_per_atom": 0.22, "mean_states_per_eV_per_atom_in_ranges_from_the_fermi_level": {"−1.5 to 0 eV": 0.41, "−0.3 to 0 eV": 0.17, "0 to 0.3 eV": 0.3, "0 to 1.5 eV": 0.42}, "shares_at_the_fermi_level_percent": {"Al 3p": 50, "Cr 3d": 23, "the rest": 27}, "states_at_the_fermi_level_per_eV_per_atom_of_its_element": {"Cr 3d": 0.4, "Al 3p": 0.15}}, "ground_state": {"method": "r²SCAN", "program": "our DFT code", "energy_above_hull_meV_per_atom": 10, "magnetic_order": "antiferromagnetic"}, "notes_on_the_results": {"notes": ["Within 1.5 eV of the Fermi level the density of states, per eV and atom and averaged over about 0.1 eV, is highest (0.69) at −1.35 eV. It stays above half of that from −1.93 to −0.63 eV, which reaches beyond those 1.5 eV. Within 1.5 eV of the Fermi level it is lowest (0.16) at −0.20 eV."]}, "run_times": {"this_property": ["Our DFT code, r²SCAN single point with density of states (16 atoms, 245 k-points, 1,296-point k-mesh for the density of states, spin-polarised): 21 s on 16 vCPUs (Intel Xeon)."]}}